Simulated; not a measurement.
{"formula": "Ba4SrBi3O12", "space_group": "C2/m", "property": "optical response and colour of a metal", "method": {"name": "r²SCAN", "program": "dft", "known_error": "In our tests on 21 metals, its reflectance near 633 nm missed the measured one by 4 percentage points in the median, but by 19 to 28 in copper, TiN and AuAl₂, and in an earlier test by 38 in VN."}, "notes": ["The spectrum is that of independent particles, without local fields or spin–orbit coupling. The free electrons' damping isn't calculated, but taken as 0.1 eV. The transitions between bands are smeared by 0.1 eV, and their lifetimes, which would smooth peaks and dips, are left out.", "A reflectance is a flat surface's at normal incidence, and the colour is that of its mirror reflection in daylight. They and ε are means over polarisations. The film is free-standing and has that mean ε, and the sunlight is AM1.5G. The sphere is far smaller than the wavelength, and a value for a range is a mean over photon energy. The dip is the lowest clear local minimum from 390 to 750 nm, and its place is only rough.", "The lowest plasmon is taken as the first energy at which ε₁ rises through zero with an ε₂ under 2, or under 5 if that zero is sharp. The strongest peak of energy loss can lie far higher."], "caution": "The crystal's structure or ground state is in some doubt; see the notes after the results.", "structure": {"cell": {"a": 10.691, "b": 6.12, "c": 10.652, "beta": 108.66}, "sites": [["Ba", "4i", 0.1294, 0, 0.3736], ["Ba", "4i", 0.3721, 0, 0.121], ["Sr", "2a", 0, 0, 0], ["Bi", "2d", 0, 0.5, 0.5], ["Bi", "4i", 0.2443, 0, 0.7469], ["O", "4i", 0.0918, 0, 0.824], ["O", "4i", 0.4009, 0, 0.6525], ["O", "8j", 0.1406, 0.2468, 0.6025], ["O", "8j", 0.1583, 0.2601, 0.1234]], "relaxed_in": "r²SCAN", "starting_structure": "a guess, made by putting other elements into another crystal's structure, and relaxing or resizing it with learned potentials"}, "values": {"unscreened_plasma_energy_of_free_electrons_eV": 1.83, "least_unscreened_plasma_energy_over_polarisations_eV": 0.11, "polarisation_of_plasmon_and_onset": "in the direction in which the crystal conducts best", "lowest_plasmon_eV": 1.01, "interband_onset_eV": 1.86, "width_of_clear_window_above_plasmon_eV": 0.86, "reflectance_percent": {"450 nm": 13, "550 nm": 19, "633 nm": 21, "650 nm": 20}, "permittivity_at_633_nm": {"ε1": 6.5, "ε2": 3.4}, "dip_in_reflectance": {"wavelength_nm": 460, "reflectance_percent": 13}, "interband_ε2": {"0.5 eV": 0.0, "0.75 eV": 0.0, "1 eV": 0.0, "1.25 eV": 0.03, "1.5 eV": 0.56, "2 eV": 3.9, "3 eV": 1.5, "5 eV": 1.1}, "colour_CIELAB": {"L*": 51, "a*": 2, "b*": 13, "C*": 13}, "sunlight_absorbed_by_an_opaque_piece_percent": 79, "daylight_through_a_10_nm_film_percent": 71, "width_of_hyperbolic_range_eV": 0.65, "absorption_of_a_small_sphere_in_water_um2_per_um3": {"400 to 700 nm": 8.1, "700 to 1350 nm": 1.7}, "mean_interband_ε2_from_800_to_2500_nm": 0.09}, "ground_state": {"method": "r²SCAN", "program": "dft", "energy_above_hull_meV_per_atom": 0, "magnetic_order": "none"}, "notes_on_the_results": {"notes": ["The free electrons' plasma energy is 1.83 eV (2.3 along b, 2.2 along a and 0.1 perpendicular to the ab plane). The plasmon is given for light polarised in the direction in which the crystal conducts best. With the transitions between bands, the lowest plasmon lies at 1.01 eV, where that polarisation's ε₁ rises through zero and ε₂, with the free electrons' part, is 0.51.", "Up to 8 eV, the mean ε₂ of the transitions between bands has local peaks of 4.5 at 2.1 eV, 3.2 at 3.7 eV, 3.6 at 5.9 eV and 5.3 at 7.3 eV. For light polarised in the direction in which the crystal conducts best, the ε₂ of the transitions between bands first reaches 1 at 1.86 eV. It stays under 1 from the plasmon up to 1.86 eV, which is a clear window of 0.86 eV.", "At 633 nm, by axis, ε is 4.3 + 1.2i along b, 4.6 + 1.2i at 5° from a and 11 + 7.7i nearly perpendicular to the ab plane. Depending on the polarisation, the reflectance runs from 13 to 34%, a contrast of 21 points.", "Between 0.5 and 5 eV, a small sphere of it in water absorbs with its most prominent peak at 0.77 eV, where its cross-section for each volume is 39 μm² per μm³ and ε is −3.7 + 1.1i for the polarisation that absorbs most. The sphere's plasmon needs ε₁ near −3.5 and a small ε₂.", "From 0.3 eV, the lowest energy that is looked at, to 0.95 eV the crystal is hyperbolic: ε₁ is negative for one polarisation and positive for another, and in both larger in size than ε₂. The loss matters least at 0.59 eV, where ε is −9.7 + 2.5i along b and 6.3 + 0.01i perpendicular to the ab plane. Its upper end is set by the negative ε₁, and just beyond it ε is −0.53 + 0.59i along b.", "The remaining notes are on the crystal's structure and ground state.", "Learned potentials relaxed some other structures of this formula and put them higher, and DFT didn't calculate them, so one may still be lower.", "By the formula's charges, its Bi has a partly filled s shell, so in the real crystal those ions may split into two valences and open a gap. In our tests BaBiO₃, SrBiO₃ and BiO₂ were metals with one Bi site, but had gaps in lower forms with two."]}, "run_times": {"this_property": ["r²SCAN single point with independent-particle optics (20 atoms, 192 k-points, 208 bands, k·p interpolation between the k-points): 2.0 min on 16 vCPUs (Intel Xeon)."]}}